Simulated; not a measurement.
{"formula": "ZnZrF6", "space_group": "Fm-3m", "property": "band gap under pressure", "method": {"name": "r²SCAN, from cells of slightly less and more volume with the shape and atoms relaxed, at 0 K", "program": "dft", "known_error": "In our tests of r²SCAN on nine mostly stiff crystals without moments, the gap's dE/d ln V was on average 1.0 eV from the measured one and its dE/dP 7 meV per GPa, though a soft crystal's error per GPa can be many times that."}, "notes": ["The remaining notes are on the crystal's structure and ground state.", "The gap of a halide in r²SCAN is typically 25 to 35% too narrow, by our tests."], "structure": {"cell": {"a": 8.054}, "sites": [["Zn", "4a", 0, 0, 0], ["Zr", "4b", 0.5, 0.5, 0.5], ["F", "24e", 0.2502, 0, 0]], "relaxed_in": "r²SCAN", "starting_structure": "a calculated one from the Materials Project"}, "values": {"gap_slope_with_pressure_meV_per_GPa": -34.2, "gap_slope_with_log_volume_eV": 3.09, "least_direct_gap_slope_with_log_volume_eV": 3.09, "hydrostatic_bulk_modulus_GPa": 90.3}, "ground_state": {"method": "r²SCAN", "program": "dft", "energy_above_hull_meV_per_atom": 19, "band_gap_eV": 6.8, "magnetic_order": "none"}, "notes_on_the_results": {"notes": ["With 2% less and more volume (steps of 0.02 in ln V), and the shape and atoms relaxed, the pressure changes by +1.90 and −1.71 GPa, which is a bulk modulus of 90.3 GPa.", "The r²SCAN gap changes by −61 meV when squeezed and by +62 meV when stretched, so dE/d ln V is 3.09 eV and dE/dP is −34.2 meV per GPa.", "The gap stays direct, so the least direct gap has nearly the same slope."]}, "run_times": {"this_property": ["r²SCAN relaxation in a fixed cell, 3 runs (8 atoms, 7×7×7 k-mesh): from 7 s (1 step) to 10 s (3 steps) on 4 vCPUs (AMD EPYC), summing to 26 s.", "r²SCAN single point with band energies, 3 runs (8 atoms, 4×4×4 k-mesh, bands at 24 k-points): 5 to 6 s each on 4 vCPUs (AMD EPYC), summing to 17 s.", "Together these used 2.9 vCPU-minutes."]}}